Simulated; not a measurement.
{"formula": "LaMg2Al", "space_group": "F-43m", "property": "relaxed structure and formation energy", "method": {"name": "r²SCAN", "program": "dft", "known_error": "On alloys and other crystals with few anions or none in our tests, it missed measured formation enthalpies by 0.05 eV per atom and volumes by 1.5% on average. Its competing phases and elements may have used any of our builds. Put on one zero, their energies agreed within 0.13 meV per atom in nine of ten, but about one magnetic run in fifty ended in another state."}, "notes": ["A learned potential took the relaxation's first steps, and DFT finished it. No distortion of lower symmetry was looked for, except any that an order of spins or orbitals brings, so the crystal may be unstable against one.", "The hull is built from a list of measured and predicted phases of these elements, in the same method. Most of those were relaxed by a learned potential and then loosely by DFT, which in a few left the potential's cell as it was.", "The states at the Fermi level are averaged over about 0.1 eV.", "A label such as Mg1 counts that element's sites, in the structure's order.", "The formation energy is relative to double hcp La, hcp Mg and fcc Al."], "structure": {"cell": {"a": 7.294}, "sites": [["La", "4a", 0, 0, 0], ["Mg", "4b", 0.5, 0.5, 0.5], ["Mg", "4c", 0.25, 0.25, 0.25], ["Al", "4d", 0.75, 0.75, 0.75]], "relaxed_in": "r²SCAN", "before_relaxation": {"source": "a calculated one from the Alexandria database", "space_group": "F-43m", "cell": {"a": 7.308}, "sites": [["La", "4a", 0, 0, 0], ["Mg", "4b", 0.5, 0.5, 0.5], ["Mg", "4c", 0.25, 0.25, 0.25], ["Al", "4d", 0.75, 0.75, 0.75]]}}, "values": {"formation_energy_eV_per_atom": -0.21, "energy_above_hull_meV_per_atom": 75, "cohesive_energy_eV_per_atom": 2.95, "band_gap_eV": 0.0, "states_at_fermi_level_per_eV_per_atom": 0.27, "unenhanced_sommerfeld_coefficient_mJ_per_K2_per_mol_of_atoms": 0.64, "density_g_per_cm3": 3.67, "volume_Å3_per_atom": 24.26, "magnetic_order": "none", "dimensions_of_bonding": 3, "is_polar": false, "nearest_neighbours_Å": {"La–Al": 3.16, "La–Mg": 3.16, "Mg–Mg": 3.16}, "neighbours": {"La": "4 Al at 3.16 Å and 10 Mg (4 at 3.16 and 6 at 3.65 Å)", "Mg1": "4 Mg at 3.16 Å, 4 Al at 3.16 Å and 6 La at 3.65 Å", "Mg2": "4 La at 3.16 Å and 4 Mg at 3.16 Å", "Al": "4 La at 3.16 Å and 4 Mg at 3.16 Å"}, "lowest_mixture_of_other_formulas": [{"formula": "LaMg3", "space_group": "Fm-3m", "share_of_atoms": 0.409, "formation_energy_eV_per_atom": -0.152, "structure_is_from": "the Materials Project"}, {"formula": "LaAl2", "space_group": "Fd-3m", "share_of_atoms": 0.375, "formation_energy_eV_per_atom": -0.541, "structure_is_from": "the Materials Project"}, {"formula": "La2Mg17", "space_group": "P6_3/mmc", "share_of_atoms": 0.216, "formation_energy_eV_per_atom": -0.093, "structure_is_from": "the Materials Project"}], "energy_above_that_mixture_meV_per_atom": 75}, "notes_on_the_results": {"notes": ["Another structure of this formula, one from Alexandria in space group Cmcm, lies 32 meV per atom below the crystal. That structure has a formation energy of −0.242 eV per atom and 25.4 Å³ per atom, and is listed with 8 atoms in its primitive cell. On its own mesh of k-points, that structure's gap is zero in r²SCAN.", "No lower state came from starting with parallel or opposed spins.", "It has no gap, as the valence and conduction bands overlap, by at least 0.63 eV."]}, "run_times": {"relaxation_and_ground_state": ["The learned potential PET-MAD, first guess at the structure, which DFT may not use (4 atoms): 9 s on 4 vCPUs (AMD EPYC).", "r²SCAN single point, 8 runs: from 6 s (4 atoms, 7×7×7 k-mesh, light settings) to 21 s (8 atoms, 216 k-points, spin-polarised, light settings) on 4 vCPUs (Intel Xeon), summing to 86 s.", "r²SCAN relaxation, 2 runs (4 atoms, 4 steps): 10 s (7×7×7 k-mesh) and 23 s (13×13×13 k-mesh) on 4 vCPUs (Intel Xeon).", "r²SCAN single point with band energies, 4 runs (4 atoms, 8×8×8 k-mesh): from 8 s (bands at 30 k-points) to 14 s (bands at 259 k-points) on 4 vCPUs (Intel Xeon), summing to 47 s.", "Together these used 12 vCPU-minutes."]}}